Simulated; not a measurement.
{"material": "ScB₁₂ on InGaP₂(110)", "family": "metallic compounds on III–V and II–VI semiconductors", "design": {"semiconductor": "InGaP2", "face": "(110)", "contact": "ScB12"}, "name": "ScB₁₂ on InGaP₂(110)", "semiconductor": "InGaP2", "semiconductor_face": "(110)", "contact": "ScB12", "contact_structure": "relaxed from COD 1511397", "contact_space_group": "Fm-3m", "spin": "none, so any magnetic order is left out", "terminating_element": null, "segregated_element": null, "method": "Periodic cells of alternating semiconductor and contact, each with two interfaces and its own orientation of the contact, which takes the strain. The learned potential PET-MAD chose each cell's endings and arrangement. Our DFT code then relaxed all but the semiconductor's middle in r²SCAN (PAW, 480 eV). A barrier joins r²SCAN's Fermi level to the bulk's HSE06 band edges through the electrostatic potential in that middle, with spin–orbit coupling in the valence edge. It and the interface energy are means of the cell's two interfaces. The interface energy is against the bulk semiconductor and the strained contact, whose strain energy is the learned potential's, at the chemical potentials given, which are in the middle of any range that is left free, and against the pure element for any added atoms. That with no reservoir has each cell at the potentials that favour it least, of those that the two crystals allow with the difference between the two mixed elements held as given. A relaxation has settled once its forces are under 0.12 eV/Å and the next step promises under 0.03 eV, or once they are under 0.35 eV/Å and two steps have gained under 0.03 eV.", "check_against_measurements": {"summary": "This method failed its comparison with measurements on such contacts. Against 47 published barriers of cleanly laid contacts on III–V crystals, nearly all pure metals and two on an antimony-covered face, it was 0.30 eV off (root mean square), and 0.19 eV too low on average. The difference between two contacts on one crystal was 0.22 eV off, which is worse than the 0.17 eV of predicting none, though the difference between two semiconductors under one metal did beat that. These compounds, the ordered alloys and interface energies are unchecked. So these values are this method's, and aren't known to be a real contact's.", "properties": {}}, "notes": ["with one cell, the barrier is that of the arrangement found, and another search could give a different one", "every interface is clean and at 0 K; the search lets the outer 3 to 4 Å of each crystal mix, which for a reactive metal can take up most or all of the contact, as that may be only 11 Å thick", "the search is short and can miss the lowest arrangement, and the barriers have no image lowering or band bending", "the k-mesh is shifted to leave out the zone's centre, so states at a band's very edge aren't sampled; a negative barrier means that the Fermi level lies in the band, and its size is rough", "VASP supplied the band edges' small steps from the k-mesh to the true extrema, and the spin–orbit shift", "the two mixed elements' chemical potentials differ as the energies of formation of InP and GaP do, or as nearly as the contact allows", "InGaP₂ is an ordered crystal, which stands for the alloy with equal parts"], "electron_barrier_eV": 0.4, "hole_barrier_eV": 1.34, "hse06_band_gap_eV": 1.73, "interface_energy_J_per_m2": 1.1, "interface_energy_with_no_reservoir_J_per_m2": 1.87, "values_are": "means over the cells", "cells_without_a_result": 0, "barrier_standard_error_eV": 0.14, "barrier_standard_error_is": "from the 0.14 eV by which such a contact's cells usually scatter", "chemical_potentials_against_the_elements_eV": {"In": -0.35, "Ga": -0.64, "P": -0.35, "Sc": -1.49, "B": -0.12}, "cells": [{"contact_face": "(110)", "contact_strains_percent": [-5.4, -6.3], "area_angstrom2": 68.6, "formula": "B103Ga21In21P42Sc13", "electron_barrier_eV": 0.4, "hole_barrier_eV": 1.34, "interface_energy_J_per_m2": 1.1, "rough_electron_barriers_at_the_semiconductors_upper_and_lower_faces_from_the_field_in_its_middle_eV": [0.34, 0.46], "k_mesh": [4, 4, 1], "largest_force_eV_per_angstrom": 0.088, "relaxation_settled": true, "thickest_mixed_layer_angstrom": 1.0, "contact_atoms": 116, "contact_atoms_over_3.6_angstrom_from_the_semiconductors": 75, "structure_from_the_learned_potential": {"lattice_angstrom": [[4.002, 5.714, 0.0], [-8.004, 5.714, 0.0], [2.108, -2.717, 40.962]], "species": ["Sc", "Sc", "B", "B", "B", "B", "B", "B", "B", "B", "B", "B", "B", "B", "B", "B", "B", "B", "B", "B", "B", "B", "B", "B", "B", "B", "Sc", "Sc", "B", "Sc", "Sc", "In", "In", "In", "P", "P", "P", "P", "P", "P", "Ga", "Ga", "Ga", "In", "In", "In", "P", "P", "P", "Ga", "P", "Ga", "P", "Ga", "P", "P", "In", "P", "In", "P", "In", "Ga", "P", "Ga", "P", "Ga", "P", "P", "In", "P", "In", "P", "In", "Ga", "P", "Ga", "P", "Ga", "P", "P", "In", "P", "In", "P", "In", "Ga", "P", "Ga", "P", "Ga", "P", "P", "P", "P", "In", "In", "In", "Ga", "Ga", "Ga", "P", "P", "P", "P", "In", "P", "P", "In", "In", "Sc", "Ga", "Ga", "P", "P", "P", "Ga", "B", "B", "B", "B", "B", "B", "B", "B", "B", "B", "Sc", "Sc", "B", "B", "B", "B", "B", "B", "B", "B", "B", "B", "B", "B", "B", "B", "B", "B", "B", "B", "B", "B", "B", "B", "B", "B", "Sc", "Sc", "B", "B", "B", "B", "B", "B", "B", "B", "B", "B", "B", "B", "B", "B", "B", "B", "B", "B", "B", "B", "B", "B", "B", "B", "Sc", "Sc", "B", "B", "B", "B", "B", "B", "B", "B", "B", "B", "B", "B", "B", "B", "B", "B", "B", "B", "B", "B"], "cartesian_positions_angstrom": [[-4.264, 4.587, -16.605], [-0.353, 1.77, -16.319], [-0.94, 6.477, -16.508], [-3.689, 8.433, -16.413], [0.372, 5.521, -16.441], [-5.031, 9.398, -16.348], [-6.166, 5.909, -15.941], [-2.42, 3.216, -15.855], [-2.216, 9.024, -15.836], [-0.908, 8.015, -15.781], [-2.373, 5.946, -15.763], [-3.749, 6.861, -15.791], [3.191, 5.219, -15.508], [0.274, 4.036, -15.466], [1.616, 2.952, -15.506], [1.7, 6.134, -15.44], [1.839, 4.459, -14.756], [-2.592, 4.572, -14.811], [-2.387, 7.535, -15.018], [-3.739, 2.983, -14.802], [-5.987, 4.635, -14.822], [-1.186, 3.564, -14.756], [-4.903, 6.187, -14.776], [-7.373, 5.721, -14.728], [-2.332, 1.987, -14.627], [-6.36, 7.174, -14.703], [-4.279, 8.788, -14.146], [-0.463, 6.051, -14.206], [-4.254, 4.606, -13.926], [2.671, 5.93, -13.172], [-6.072, 5.751, -12.604], [-1.767, 3.208, -12.34], [-1.984, 8.05, -12.308], [1.667, 2.931, -12.109], [-4.109, 4.144, -11.973], [0.114, 4.892, -11.893], [-3.963, 9.849, -11.687], [2.087, 7.124, -10.217], [-6.023, 6.951, -10.058], [-2.054, 6.965, -9.991], [-4.013, 5.615, -9.983], [-4.036, 11.396, -9.868], [0.039, 5.854, -9.819], [-1.955, 2.845, -8.06], [-2.031, 8.551, -8.02], [-6.0, 8.542, -8.017], [-4.007, 4.346, -8.0], [0.036, 4.414, -7.972], [-4.018, 10.094, -7.936], [-4.002, 5.714, -6.003], [-2.001, 7.021, -6.003], [4.002, 5.714, -6.003], [-6.003, 7.021, -6.003], [0.0, 5.714, -6.003], [2.001, 7.021, -6.003], [-4.002, 4.406, -4.002], [-2.001, 8.57, -4.002], [-4.002, 10.119, -4.002], [2.001, 2.857, -4.002], [0.0, 4.406, -4.002], [-2.001, 2.857, -4.002], [-4.002, 5.714, -2.001], [-2.001, 7.021, -2.001], [4.002, 5.714, -2.001], [-6.003, 7.021, -2.001], [0.0, 5.714, -2.001], [2.001, 7.021, -2.001], [-4.002, 4.406, 0.0], [-2.001, 8.57, 0.0], [-4.002, 10.119, 0.0], [2.001, 2.857, 0.0], [0.0, 4.406, 0.0], [-2.001, 2.857, 0.0], [-4.002, 5.714, 2.001], [-2.001, 7.021, 2.001], [4.002, 5.714, 2.001], [-6.003, 7.021, 2.001], [0.0, 5.714, 2.001], [2.001, 7.021, 2.001], [-4.002, 4.406, 4.002], [-2.001, 8.57, 4.002], [-4.002, 10.119, 4.002], [2.001, 2.857, 4.002], [0.0, 4.406, 4.002], [-2.001, 2.857, 4.002], [-4.002, 5.714, 6.003], [-2.001, 7.021, 6.003], [4.002, 5.714, 6.003], [-6.003, 7.021, 6.003], [0.0, 5.714, 6.003], [2.001, 7.021, 6.003], [-4.012, 10.111, 7.973], [0.004, 4.36, 7.959], [-4.001, 4.407, 8.017], [-2.002, 8.584, 7.976], [-5.994, 8.535, 8.036], [-2.013, 2.832, 8.031], [-4.004, 11.41, 9.937], [0.026, 5.65, 9.916], [-4.021, 5.725, 9.988], [-1.972, 6.961, 9.954], [1.98, 6.991, 10.07], [-6.016, 7.017, 10.106], [-4.035, 10.102, 11.88], [-2.005, 8.557, 11.853], [-0.04, 4.291, 11.85], [-3.991, 4.479, 12.02], [-5.982, 8.533, 12.188], [-2.07, 2.746, 12.152], [-6.712, 5.112, 13.953], [-0.342, 5.344, 13.878], [-3.609, 5.687, 14.07], [-1.656, 7.27, 14.072], [-5.375, 7.326, 14.425], [-1.889, 1.901, 14.568], [2.069, 5.33, 15.043], [-0.195, 2.379, 15.395], [-7.004, 6.867, 15.608], [-4.222, 9.954, 15.678], [0.047, 4.189, 15.481], [-0.935, 8.398, 15.591], [-4.287, 8.26, 15.708], [-3.834, 4.286, 15.634], [-3.212, 2.669, 15.709], [-5.508, 4.258, 16.128], [-6.878, 5.201, 16.154], [-2.27, 6.205, 16.617], [1.76, 3.224, 16.717], [-0.111, 7.702, 17.091], [-2.933, 3.686, 17.115], [-0.395, 1.698, 17.203], [-4.267, 7.698, 17.35], [-0.117, 4.644, 17.135], [-6.844, 6.53, 17.324], [-1.562, 8.588, 17.212], [-4.088, 10.458, 17.369], [-4.244, 4.757, 17.238], [2.585, 5.884, 17.309], [-0.216, 6.218, 17.912], [-1.6, 4.253, 17.943], [-4.183, 6.129, 18.142], [-2.79, 8.074, 18.174], [1.211, 5.328, 18.058], [-5.583, 7.006, 18.283], [-0.317, 3.168, 18.1], [-4.065, 9.122, 18.389], [-0.127, 0.414, 18.345], [-4.253, 3.341, 18.23], [-2.815, 6.609, 19.008], [1.111, 3.794, 18.911], [-5.56, 8.56, 18.921], [-1.523, 5.671, 18.961], [-2.222, 1.877, 18.873], [-6.122, 4.72, 18.801], [-4.14, 6.202, 19.999], [-0.232, 3.157, 19.826], [-2.885, 8.004, 19.998], [1.251, 5.284, 19.804], [-5.534, 7.362, 20.142], [-1.581, 4.127, 19.726], [-4.448, 8.926, 20.166], [-0.104, 6.245, 19.723], [0.05, 0.278, 20.059], [-4.39, 3.425, 19.947], [-0.455, 1.778, 20.737], [-4.021, 4.798, 20.941], [2.467, 5.958, 20.722], [-1.542, 8.336, 20.964], [-6.881, 6.902, 21.04], [-2.85, 3.567, 20.678], [-4.473, 10.373, 21.041], [-0.003, 7.638, 20.677], [-4.142, 7.547, 21.1], [-0.165, 4.701, 20.626], [-6.894, 5.224, 21.347], [-2.9, 2.37, 22.009], [-1.561, 1.401, 22.022], [-5.566, 4.267, 21.34], [-2.085, 6.07, 21.353], [1.96, 3.18, 22.074], [-3.991, 10.494, 22.706], [-0.483, 7.522, 22.351], [-6.845, 6.416, 22.707], [-2.89, 4.055, 22.354], [2.463, 5.467, 22.422], [-1.538, 8.836, 22.677], [-0.014, 1.94, 22.448], [-4.473, 4.638, 22.671], [-0.194, 4.729, 22.327], [-4.098, 7.513, 22.828], [-0.456, 6.1, 23.295], [-4.122, 9.111, 23.676], [-1.565, 4.514, 23.305], [-5.594, 7.007, 23.664], [1.112, 5.088, 23.367], [-2.728, 8.196, 23.676], [-0.101, 3.367, 23.367], [-4.274, 5.985, 23.673], [-0.382, 0.558, 23.411], [-3.958, 3.133, 23.319]]}, "structure_relaxed_in_r2scan": {"lattice_angstrom": [[4.002, 5.714, 0.0], [-8.004, 5.714, 0.0], [2.128, -2.727, 41.012]], "species": ["Sc", "Sc", "B", "B", "B", "B", "B", "B", "B", "B", "B", "B", "B", "B", "B", "B", "B", "B", "B", "B", "B", "B", "B", "B", "B", "B", "Sc", "Sc", "B", "Sc", "Sc", "In", "In", "In", "P", "P", "P", "P", "P", "P", "Ga", "Ga", "Ga", "In", "In", "In", "P", "P", "P", "Ga", "P", "Ga", "P", "Ga", "P", "P", "In", "P", "In", "P", "In", "Ga", "P", "Ga", "P", "Ga", "P", "P", "In", "P", "In", "P", "In", "Ga", "P", "Ga", "P", "Ga", "P", "P", "In", "P", "In", "P", "In", "Ga", "P", "Ga", "P", "Ga", "P", "P", "P", "P", "In", "In", "In", "Ga", "Ga", "Ga", "P", "P", "P", "P", "In", "P", "P", "In", "In", "Sc", "Ga", "Ga", "P", "P", "P", "Ga", "B", "B", "B", "B", "B", "B", "B", "B", "B", "B", "Sc", "Sc", "B", "B", "B", "B", "B", "B", "B", "B", "B", "B", "B", "B", "B", "B", "B", "B", "B", "B", "B", "B", "B", "B", "B", "B", "Sc", "Sc", "B", "B", "B", "B", "B", "B", "B", "B", "B", "B", "B", "B", "B", "B", "B", "B", "B", "B", "B", "B", "B", "B", "B", "B", "Sc", "Sc", "B", "B", "B", "B", "B", "B", "B", "B", "B", "B", "B", "B", "B", "B", "B", "B", "B", "B", "B", "B"], "cartesian_positions_angstrom": [[-4.347, 4.618, -16.613], [-0.374, 1.775, -16.345], [-0.981, 6.509, -16.503], [-3.792, 8.505, -16.554], [0.329, 5.546, -16.472], [-5.103, 9.438, -16.454], [-6.158, 5.903, -15.907], [-2.444, 3.206, -15.924], [-2.338, 8.947, -15.825], [-0.911, 8.102, -15.881], [-2.466, 5.924, -15.907], [-3.726, 6.998, -15.778], [3.17, 5.224, -15.516], [0.269, 4.005, -15.565], [1.614, 2.957, -15.483], [1.691, 6.136, -15.474], [1.779, 4.488, -14.768], [-2.656, 4.565, -14.924], [-2.192, 7.377, -15.073], [-3.754, 3.064, -14.859], [-6.11, 4.558, -14.843], [-1.214, 3.633, -14.881], [-4.872, 6.282, -14.783], [-7.39, 5.716, -14.746], [-2.407, 1.977, -14.677], [-6.369, 7.174, -14.694], [-4.244, 8.82, -14.236], [-0.496, 6.012, -14.208], [-4.282, 4.646, -13.98], [2.599, 5.902, -13.225], [-6.069, 5.715, -12.647], [-1.775, 3.157, -12.455], [-1.911, 8.046, -12.278], [1.693, 2.896, -12.142], [-4.074, 4.182, -11.971], [0.116, 4.847, -11.895], [-3.961, 9.852, -11.731], [2.094, 7.102, -10.208], [-6.001, 6.933, -10.036], [-2.028, 6.99, -9.947], [-3.97, 5.626, -9.987], [-4.021, 11.377, -9.88], [0.035, 5.84, -9.83], [-1.951, 2.835, -8.078], [-2.015, 8.572, -8.008], [-6.003, 8.531, -8.038], [-3.989, 4.356, -7.985], [0.04, 4.409, -7.963], [-4.021, 10.086, -7.927], [-4.002, 5.714, -6.003], [-2.001, 7.021, -6.003], [4.002, 5.714, -6.003], [-6.003, 7.021, -6.003], [0.0, 5.714, -6.003], [2.001, 7.021, -6.003], [-4.002, 4.406, -4.002], [-2.001, 8.57, -4.002], [-4.002, 10.119, -4.002], [2.001, 2.857, -4.002], [0.0, 4.406, -4.002], [-2.001, 2.857, -4.002], [-4.002, 5.714, -2.001], [-2.001, 7.021, -2.001], [4.002, 5.714, -2.001], [-6.003, 7.021, -2.001], [0.0, 5.714, -2.001], [2.001, 7.021, -2.001], [-4.002, 4.406, 0.0], [-2.001, 8.57, 0.0], [-4.002, 10.119, 0.0], [2.001, 2.857, 0.0], [0.0, 4.406, 0.0], [-2.001, 2.857, 0.0], [-4.002, 5.714, 2.001], [-2.001, 7.021, 2.001], [4.002, 5.714, 2.001], [-6.003, 7.021, 2.001], [0.0, 5.714, 2.001], [2.001, 7.021, 2.001], [-4.002, 4.406, 4.002], [-2.001, 8.57, 4.002], [-4.002, 10.119, 4.002], [2.001, 2.857, 4.002], [0.0, 4.406, 4.002], [-2.001, 2.857, 4.002], [-4.002, 5.714, 6.003], [-2.001, 7.021, 6.003], [4.002, 5.714, 6.003], [-6.003, 7.021, 6.003], [0.0, 5.714, 6.003], [2.001, 7.021, 6.003], [-4.008, 10.124, 7.987], [0.001, 4.359, 7.95], [-3.998, 4.406, 8.005], [-2.004, 8.585, 7.982], [-5.992, 8.54, 8.046], [-2.013, 2.82, 8.051], [-3.987, 11.414, 9.981], [0.036, 5.629, 9.93], [-4.031, 5.725, 9.988], [-1.968, 6.944, 9.928], [1.984, 6.984, 10.072], [-6.009, 7.047, 10.107], [-4.012, 10.142, 11.951], [-2.019, 8.556, 11.798], [-0.063, 4.286, 11.856], [-3.996, 4.484, 12.011], [-5.978, 8.566, 12.21], [-2.09, 2.745, 12.161], [-6.47, 4.907, 14.001], [-0.351, 5.376, 13.889], [-3.63, 5.703, 14.077], [-1.672, 7.325, 14.067], [-5.421, 7.324, 14.441], [-1.919, 1.909, 14.576], [2.056, 5.327, 15.016], [-0.218, 2.378, 15.362], [-7.007, 6.847, 15.551], [-4.215, 9.933, 15.654], [-0.041, 4.177, 15.478], [-0.947, 8.431, 15.579], [-4.25, 8.22, 15.725], [-3.863, 4.299, 15.627], [-3.224, 2.681, 15.739], [-5.51, 4.271, 16.173], [-6.91, 5.191, 16.155], [-2.263, 6.207, 16.614], [1.764, 3.175, 16.678], [-0.106, 7.713, 17.12], [-2.939, 3.667, 17.154], [-0.39, 1.676, 17.218], [-4.263, 7.663, 17.33], [-0.132, 4.654, 17.126], [-6.836, 6.559, 17.275], [-1.572, 8.548, 17.219], [-4.155, 10.433, 17.344], [-4.203, 4.779, 17.25], [2.602, 5.93, 17.304], [-0.17, 6.235, 17.955], [-1.592, 4.182, 17.999], [-4.183, 6.134, 18.176], [-2.808, 8.079, 18.187], [1.235, 5.309, 17.972], [-5.584, 7.016, 18.262], [-0.274, 3.148, 18.033], [-4.088, 9.106, 18.358], [-0.095, 0.4, 18.315], [-4.272, 3.355, 18.252], [-2.787, 6.6, 18.994], [1.098, 3.804, 18.899], [-5.586, 8.576, 18.936], [-1.502, 5.664, 18.955], [-2.232, 1.894, 18.842], [-6.128, 4.712, 18.72], [-4.07, 6.242, 20.049], [-0.287, 3.163, 19.769], [-2.899, 7.93, 20.049], [1.241, 5.337, 19.736], [-5.528, 7.38, 20.142], [-1.62, 4.159, 19.786], [-4.457, 8.913, 20.168], [-0.124, 6.28, 19.763], [0.056, 0.277, 20.031], [-4.419, 3.456, 19.988], [-0.486, 1.78, 20.697], [-4.012, 4.819, 20.998], [2.457, 5.986, 20.682], [-1.553, 8.335, 21.006], [-6.902, 6.927, 21.015], [-2.87, 3.567, 20.723], [-4.492, 10.383, 21.013], [0.001, 7.666, 20.713], [-4.156, 7.557, 21.152], [-0.156, 4.704, 20.588], [-6.906, 5.239, 21.34], [-2.914, 2.391, 22.042], [-1.567, 1.408, 22.029], [-5.575, 4.279, 21.354], [-2.053, 6.063, 21.356], [1.992, 3.161, 22.106], [-4.005, 10.504, 22.687], [-0.495, 7.538, 22.392], [-6.861, 6.431, 22.677], [-2.914, 4.081, 22.395], [2.45, 5.458, 22.374], [-1.561, 8.86, 22.714], [-0.004, 1.956, 22.394], [-4.512, 4.654, 22.722], [-0.182, 4.726, 22.287], [-4.082, 7.503, 22.895], [-0.474, 6.081, 23.277], [-4.16, 9.144, 23.677], [-1.551, 4.545, 23.286], [-5.645, 7.052, 23.636], [1.108, 5.058, 23.334], [-2.754, 8.273, 23.737], [-0.072, 3.39, 23.323], [-4.377, 5.999, 23.754], [-0.413, 0.58, 23.371], [-3.977, 3.151, 23.373]]}}], "notes_on_the_results": {"notes": ["the search could add or remove atoms at the chemical potentials given, as if from a reservoir, and the interface energy includes what that gained; had the two crystals been their only source, with pure elements left over or the alloy's proportions shifted, the same cells would give 1.87 J/m², or less if those elements reacted in turn"]}, "run_times": ["structure search with the learned potential PET-MAD (200 atoms): 1,187 s on 16 vCPUs (AMD EPYC).", "r²SCAN relaxation in our DFT code (200 atoms): 256 s on 16 vCPUs (Intel Xeon).", "r²SCAN single point in our DFT code (200 atoms): 1,298 s on 16 vCPUs (AMD EPYC)."]}